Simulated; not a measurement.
{"formula": "Li2In2SiSe6", "space_group": "Cc", "property": "relaxed structure and ground state", "method": {"name": "MS2", "program": "VASP 6.6.1", "in_general": "The crystal is relaxed with density functional theory in VASP, a plane-wave PAW code, using MS2, a meta-GGA functional, with spin. DFT starts from a learned potential's guess (PET-MAD or PET-OMat) where that lies near the starting structure, and from the starting structure too where the guess goes far. A few collinear magnetic orders are tried wherever a moment survives, and the relaxation keeps the starting symmetry unless such an order lowers it. All this is at 0 K, for perfectly ordered crystals, without zero-point energy, spin–orbit coupling, a Hubbard U or long-range dispersion forces. VASP gives the energies, forces and stresses, and our own optimiser moves the atoms and the cell, with the stress corrected for the finite cutoff. In our tests, runs on one structure settled in states up to 0.17 eV per atom apart, and volumes were up to 8% too small."}, "values": {"volume_Å3_per_atom": 25.53, "density_g_per_cm3": 4.41, "formation_energy_eV_per_atom": -0.801, "band_gap_eV": 2.0, "least_direct_gap_eV": 2.0, "magnetic_order": "none"}, "structure": {"cell": {"a": 12.71, "b": 7.426, "c": 12.638, "beta": 109.67}, "sites": [["Li", "4a", 0, 0.1012, 0], ["Li", "4a", 0.2093, 0.2938, 0.6659], ["In", "4a", 0.0203, 0.4046, 0.3117], ["In", "4a", 0.3455, 0.0659, 0.0092], ["Si", "4a", 0.2731, 0.2309, 0.2504], ["Se", "4a", 0.0172, 0.2545, 0.4966], ["Se", "4a", 0.1977, 0.2565, 0.062], ["Se", "4a", 0.2046, 0.0188, 0.8041], ["Se", "4a", 0.227, 0.479, 0.3295], ["Se", "4a", 0.3951, 0.235, 0.6218], ["Se", "4a", 0.4611, 0.2467, 0.3034]], "relaxed_in": "MS2", "starting_structure": "a measured one from the Crystallography Open Database", "before_relaxation": {"space_group": "Cc", "cell": {"a": 12.621, "b": 7.379, "c": 12.58, "beta": 109.7}, "sites": [["Li", "4a", 0, 0.099, 0], ["Li", "4a", 0.2094, 0.312, 0.6569], ["In", "4a", 0.0208, 0.4053, 0.3112], ["In", "4a", 0.3433, 0.0672, 0.0079], ["Si", "4a", 0.2745, 0.2318, 0.2524], ["Se", "4a", 0.0157, 0.2563, 0.4948], ["Se", "4a", 0.1995, 0.2632, 0.0634], ["Se", "4a", 0.2034, 0.0186, 0.8032], ["Se", "4a", 0.2287, 0.4793, 0.3331], ["Se", "4a", 0.3962, 0.2323, 0.6213], ["Se", "4a", 0.4631, 0.2473, 0.3029]]}}, "measured": ["Measured at an unlisted temperature: a = 12.621 Å, b = 7.379 Å, c = 12.580 Å and β = 109.70° (Yin et al., Inorganic Chemistry, 2012; COD 4329225). The relaxed volume is 1.8% larger. In the measured cell, the relaxed fractional coordinates put every atom within 0.17 Å of its measured place."], "notes_on_the_results": {"notes": ["Relaxed Li₂In₂SiSe₆: space group Cc, 22 atoms in the primitive cell, 25.53 Å³ per atom, 4.41 g/cm³", "Neighbours: Li1 and Li2 have 4 Se at 2.62 to 2.70 Å [LiSe₄, with angles of 87 to 122°]. In1 and In2 have 4 Se at 2.60 to 2.64 Å [InSe₄ tetrahedron, angles 91 to 118°]. Si has 4 Se (2 at 2.25, 1 at 2.26 and 1 at 2.27 Å) [SiSe₄ tetrahedron, angles 103 to 116°]. Se1 and Se5 have 2 In at 2.60 to 2.61 Å and 2 Li at 2.64 to 2.67 Å. Se2, Se3, Se4 and Se6 have 1 Si at 2.25 to 2.27 Å, 1 In at 2.61 to 2.64 Å and 1 Li at 2.62 to 2.70 Å. The shortest In–Si distance is 3.68 Å, Li–Si 3.70 Å, In–In 3.87 Å and Li–In 3.99 Å.", "DFT ends in this structure both from the starting structure and from a learned potential's guess.", "Formation energy: −0.801 eV per atom, from bcc Li (space group Im-3m), tetragonal In (space group I4/mmm), Si (space group Fd-3m) and trigonal Se (space group P3_121).", "Magnetism: no moments survive from a start with parallel spins.", "Band gap (MS2): 2.00 eV, direct, at Γ."]}, "run_times": {"this_calculation": ["The learned potential PET-MAD, first guess at the structure, which DFT may not use (22 atoms): 19 s on 4 vCPUs (AMD EPYC).", "VASP, MS2 single point, 3 runs (22 atoms): from 5.3 min (32 k-points) to 7.1 min (15 k-points, spin-polarised, light settings) on 16 vCPUs, summing to 19 min.", "The learned potential PET-OMat, finite-difference Hessian to precondition DFT's relaxation, 2 runs (22 atoms): 17 s each on 4 vCPUs (AMD EPYC).", "VASP, MS2 relaxation, 2 runs (22 atoms): 7.7 min (15 k-points, 3 steps) and 16 min (9 k-points, 4 steps) on 16 vCPUs.", "VASP, MS2 single point with band energies (22 atoms, 18 k-points, bands at 57 k-points): 19 min on 16 vCPUs (AMD EPYC).", "Together these used 16 vCPU-hours."]}}